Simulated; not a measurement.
{"formula": "K3PO4·7H2O", "space_group": "P2_1", "property": "orbital make-up of the electronic states", "method": {"name": "r²SCAN, with Löwdin's projections of the states", "program": "our DFT code", "known_error": "In our tests on 61 crystals, our DFT code and VASP agreed within 0.05 eV on a centre and 1 point on a share nine times in ten, but another choice of orbitals often changes a share by 10 to 60% of itself, and typically moves a centre by 0.1 eV, or by 0.3 for an early metal's d and 0.7 for a metal's p."}, "notes": ["Our DFT code projects the states on free atoms' orbitals, made orthogonal by Löwdin's method, and our own script averages over energy, so counts and shares are approximate.", "A shell's centre is the mean energy of the middle 80% of its filled states, over all its element's atoms, and its marks are the means around their 10% and 90% points. Its count includes its share of the bonds, so a formally empty shell has one too.", "What a shell has below the lowest energy that is counted, as in the 2s bands of N, O and F, is left out, so its count can be short.", "Energies are from the valence-band top, and states are counted down to −12 eV, or −17 for K 3p. A shell may have gaps between its marks, so its centre is a mean and needn't be a level. Weight in a distant band can pull a mark far out, and the centre too.", "The shares of the highest filled and the lowest empty state are means over any states that are degenerate with them. Those within 0.3 eV can differ, since a flatter band nearby can outweigh that state.", "The remaining notes are on the crystal's structure and ground state.", "The gap in r²SCAN is typically 20 to 30% too narrow, by our tests."], "caution": "Some of these results are doubtful; see the notes after them.", "values": {"filled_shells": {"K 3p": {"electrons_per_atom": 6.0, "centre_eV": -11.37, "lower_mark_eV": -11.5, "upper_mark_eV": -11.2}, "H 1s": {"electrons_per_atom": 0.4, "centre_eV": -6.74, "lower_mark_eV": -7.8, "upper_mark_eV": -3.8}, "P 3p": {"electrons_per_atom": 1.1, "centre_eV": -4.15, "lower_mark_eV": -5.7, "upper_mark_eV": -2.5}, "O 2p": {"electrons_per_atom": 5.1, "centre_eV": -2.98, "lower_mark_eV": -7.2, "upper_mark_eV": -0.7}}, "shares_within_0.3_eV_of_the_valence_band_top_percent": {"O 2p": 98, "H 1s": 1, "the rest": 1}, "shares_within_0.3_eV_of_the_conduction_band_bottom_percent": {"H 1s": 16, "O 2p": 2, "the rest": 82}, "shares_of_the_highest_filled_state_percent": {"O 2p": 99, "the rest": 1}, "shares_of_the_lowest_empty_state_percent": {"H 1s": 15, "O 2p": 1, "the rest": 84}}, "structure": {"cell": {"a": 7.838, "b": 9.311, "c": 8.428, "beta": 108.93}, "sites": [["K", "2a", 0.0265, 0, 0.3161], ["K", "2a", 0.0745, 0.1273, 0.7673], ["K", "2a", 0.3545, 0.6045, 0.1241], ["H", "2a", 0.0389, 0.3237, 0.4142], ["H", "2a", 0.0749, 0.7786, 0.9373], ["H", "2a", 0.1155, 0.2027, 0.1343], ["H", "2a", 0.1596, 0.7684, 0.6055], ["H", "2a", 0.2629, 0.3481, 0.3466], ["H", "2a", 0.2942, 0.4724, 0.4783], ["H", "2a", 0.3314, 0.9692, 0.9906], ["H", "2a", 0.3251, 0.8467, 0.8569], ["H", "2a", 0.3423, 0.2987, 0.9523], ["H", "2a", 0.3505, 0.4163, 0.8166], ["H", "2a", 0.3437, 0.1025, 0.5137], ["H", "2a", 0.3471, 0.7865, 0.4594], ["H", "2a", 0.3666, 0.9618, 0.6243], ["H", "2a", 0.4026, 0.8792, 0.3313], ["P", "2a", 0.4749, 0.1493, 0.2479], ["O", "2a", 0.0053, 0.6948, 0.9499], ["O", "2a", 0.0311, 0.7607, 0.5377], ["O", "2a", 0.2122, 0.4413, 0.3671], ["O", "2a", 0.2667, 0.8816, 0.9369], ["O", "2a", 0.2781, 0.381, 0.8851], ["O", "2a", 0.311, 0.1772, 0.3085], ["O", "2a", 0.3103, 0.8102, 0.3402], ["O", "2a", 0.3275, 0.0619, 0.6156], ["O", "2a", 0.3899, 0.776, 0.6928], ["O", "2a", 0.412, 0.1394, 0.0549], ["O", "2a", 0.4337, 0.5066, 0.6766]], "relaxed_in": "r²SCAN", "starting_structure": "a measured one, of the deuterated compound, from the Crystallography Open Database"}, "ground_state": {"method": "r²SCAN", "program": "our DFT code", "energy_above_hull_meV_per_atom": 0, "magnetic_order": "none"}, "notes_on_the_results": {"notes": ["The highest energy at which K 3p holds most of the states is −11.18 eV, and the next band begins 2.95 eV above that.", "The rest of the states lies in shells that aren't named, such as most elements' outer s, or in no orbital, as between the atoms. At the conduction-band bottom it is so large that the named shells are a poor description. Most metals' empty p shells aren't projected on, so their neighbours' counts and shares take in part of that weight."]}, "run_times": {"this_property": ["Our DFT code, r²SCAN single point with density of states (58 atoms, 48 k-points, 336-point k-mesh for the density of states): 3.5 min on 16 vCPUs (AMD EPYC)."]}}